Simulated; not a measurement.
{"formula": "BaMnF6", "space_group": "R-3m", "property": "infrared spectrum", "method": {"name": "r²SCAN+U (U = 1.7 eV on Mn), from the harmonic vibrations at Γ and the Born charges, with those charges from Berry phases, and with the electronic permittivity in HSE06", "program": "dft", "known_error": "In our tests of r²SCAN on 200 measured infrared and Raman lines of 41 crystals, half of the frequencies were within 1.6% and nine in ten within 7%, soft ones worst, but no intensity was compared with a measurement; none of those tests was on a magnet."}, "notes": ["In our tests HSE06's electronic permittivity was 5% below the measured one in MnO, and 7 to 25% below PBEsol+U's in four oxides.", "By symmetry, the optical modes are 2A1g + 3Eg, seen in Raman spectra alone; 3A2u + 4Eu, seen in infrared spectra alone; and A1u + A2g, seen in neither.", "Only a few kinds of bond are examined in naming a mode's motion, so it may also stretch others.", "The lines are at their harmonic, transverse frequencies, and a negative one is imaginary. Stability away from Γ wasn't calculated. Intensities are areas, averaged over directions and for a mole of the formula as it's written. A relative one has the largest as 100, and is null where symmetry forbids the line. Brackets give the direction of the field that is absorbed. Only the main shares of the kinetic energy are given.", "The remaining notes are on the crystal's structure and ground state.", "In our tests on five chlorides and bromides, the gap in r²SCAN with a U was up to 1.5 eV too narrow. We have tested no fluoride, whose gap may be several eV too narrow.", "r²SCAN+U can choose the wrong magnetic order, or give one to a crystal that really has none."], "caution": "Some of these results are doubtful; see the notes after them.", "values": {"infrared_active_lines": 7, "strongest_line_cm-1": null, "as_calculated_for_the_unstable_structure": {"strongest_line_cm-1": 598, "its_intensity_km_per_mol": 1237, "total_intensity_km_per_mol": 2356, "highest_polar_longitudinal_frequency_cm-1": 697, "lines": [{"frequency_cm-1": -37, "symmetry": "A2g", "relative_intensity": null, "raman_active": false, "kinetic_energy": "F 100%", "motion": "turns MnF₆ groups"}, {"frequency_cm-1": 102, "symmetry": "Eu (⊥ c)", "relative_intensity": 18, "raman_active": false, "kinetic_energy": "Ba 54%, F 33%"}, {"frequency_cm-1": 130, "symmetry": "A2u (∥ c)", "relative_intensity": 13, "raman_active": false, "kinetic_energy": "Ba 55%, F 35%"}, {"frequency_cm-1": 135, "symmetry": "Eg", "relative_intensity": null, "raman_active": true, "kinetic_energy": "F 100%", "motion": "turns MnF₆ groups"}, {"frequency_cm-1": 243, "symmetry": "A1u", "relative_intensity": null, "raman_active": false, "kinetic_energy": "F 100%", "motion": "bends MnF₆ groups"}, {"frequency_cm-1": 243, "symmetry": "Eu (⊥ c)", "relative_intensity": 0, "raman_active": false, "kinetic_energy": "F 99%", "motion": "bends MnF₆ groups"}, {"frequency_cm-1": 305, "symmetry": "Eg", "relative_intensity": null, "raman_active": true, "kinetic_energy": "F 100%", "motion": "bends MnF₆ groups"}, {"frequency_cm-1": 306, "symmetry": "A1g", "relative_intensity": null, "raman_active": true, "kinetic_energy": "F 100%", "motion": "bends MnF₆ groups"}, {"frequency_cm-1": 308, "symmetry": "Eu (⊥ c)", "relative_intensity": 2, "raman_active": false, "kinetic_energy": "F 76%, Mn 24%", "motion": "bends MnF₆ groups"}, {"frequency_cm-1": 355, "symmetry": "A2u (∥ c)", "relative_intensity": 2, "raman_active": false, "kinetic_energy": "F 77%, Mn 23%", "motion": "bends MnF₆ groups"}, {"frequency_cm-1": 514, "symmetry": "Eg", "relative_intensity": null, "raman_active": true, "kinetic_energy": "F 100%", "motion": "stretches Mn–F antisymmetrically"}, {"frequency_cm-1": 598, "symmetry": "Eu (⊥ c)", "relative_intensity": 100, "raman_active": false, "kinetic_energy": "F 55%, Mn 45%", "motion": "stretches Mn–F antisymmetrically"}, {"frequency_cm-1": 599, "symmetry": "A2u (∥ c)", "relative_intensity": 55, "raman_active": false, "kinetic_energy": "F 50%, Mn 50%", "motion": "stretches Mn–F antisymmetrically"}, {"frequency_cm-1": 612, "symmetry": "A1g", "relative_intensity": null, "raman_active": true, "kinetic_energy": "F 100%", "motion": "stretches Mn–F symmetrically"}]}}, "structure": {"cell": {"a": 7.348, "c": 7.07}, "sites": [["Ba", "3a", 0, 0, 0], ["Mn", "3b", 0, 0, 0.5], ["F", "18h", 0.114, 0.886, 0.6533]], "relaxed_in": "r²SCAN+U (U = 1.7 eV on Mn)", "starting_structure": "a calculated one, made by putting other elements into a structure from the Materials Project or the Crystallography Open Database and relaxing it with the learned potential PET-OMat"}, "ground_state": {"method": "r²SCAN+U", "program": "dft", "energy_above_hull_meV_per_atom": 0, "magnetic_order": "ferromagnetic", "kind_of_order_is_decided_in_this_method": false}, "notes_on_the_results": {"notes": ["No line or strength counts as a value, since the structure is unstable.", "The Born charges, as means over directions and each element's atoms, are 2.88 for Ba, 3.64 for Mn and −1.09 for F. A line's dipole needn't follow from the mean Born charges, since their principal values run from −1.98 to −0.51 for F.", "An imaginary frequency means that in r²SCAN+U the crystal would distort along that vibration. Moving the atoms along the vibration at 37i cm⁻¹ would lower the space group to R-3.", "The remaining notes are on the crystal's structure and ground state.", "Learned potentials relaxed some other structures of this formula and put them higher, and DFT didn't calculate them, so one may still be lower.", "The magnetic order is undecided, since the lowest states are too close to rank with confidence.", "The gap depends on the order: in r²SCAN+U and on the same k-points, another state, with opposed spins and no net moment, has a gap that is 0.19 eV wider."]}, "run_times": {"this_property": ["r²SCAN+U finite-difference Γ-point phonons with their ground state (8 atoms, 100 k-points, spin-polarised): 28 s on 16 vCPUs (AMD EPYC).", "r²SCAN+U single point with Berry-phase polarisation, 7 runs (8 atoms, 5×5×5 k-mesh, spin-polarised): 9 to 22 s each on 4 vCPUs (AMD EPYC), summing to 1.9 min.", "HSE06 single point (8 atoms, 3×3×3 k-mesh, spin-polarised): 11 s on 16 vCPUs (AMD EPYC).", "HSE06 DFPT permittivity and Born charges with their ground state (8 atoms, 3×3×3 k-mesh, further k-points of its own for the field's response, spin-polarised): 70 s on 16 vCPUs (AMD EPYC).", "Together these used 37 vCPU-minutes."]}}